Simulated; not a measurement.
{"formula": "YPt7", "space_group": "Fm-3m", "property": "electric field gradients and quadrupole couplings", "method": {"name": "r²SCAN", "program": "dft", "known_error": "These runs use's own PAW data, which differ from the ground state's."}, "notes": ["The gradients are for atoms at rest. Vzz is the tensor's principal value of largest size. A site's number counts its element's sites in the structure's order.", "Spin–orbit coupling is left out, which can move the gradients at and beside Pt. In our tests it moved some heavy elements' by next to nothing, and Bi's in Bi₂Se₃ by over half."], "structure": {"cell": {"a": 8.035}, "sites": [["Y", "4a", 0, 0, 0], ["Pt", "4b", 0.5, 0.5, 0.5], ["Pt", "24d", 0, 0.25, 0.25]], "relaxed_in": "r²SCAN", "starting_structure": "a calculated one from the Alexandria database"}, "values": {"sites": {"Y": {"Vzz_1e21_V_per_m2": 0.0}, "Pt1": {"Vzz_1e21_V_per_m2": 0.0}, "Pt2": {"Vzz_1e21_V_per_m2": 16.3, "asymmetry": 0.01, "Vzz_axis": "along ⟨110⟩ (towards a neighbouring Y)"}}}, "ground_state": {"method": "r²SCAN", "program": "dft", "energy_above_hull_meV_per_atom": 53, "magnetic_order": "none"}, "notes_on_the_results": {"notes": ["By Löwdin's projections in the DFT code, Pt2's d orbitals hold 9.00 electrons, and dxy + dx²−y² − (dxz + dyz)/2 − dz² is −0.05, with z along the axis of Vzz. These counts move charge from anions to cations, so they compare only between sites with like neighbours, and to about 0.03 electron. A positive imbalance makes Vzz more positive, but uneven p orbitals, which aren't counted, often outweigh it.", "The gradient at Pt2 is what is left of large parts that cancel.", "We haven't compared a gradient at Pt2 with measurement, so the known error doesn't cover it."]}, "run_times": {"this_property": ["r²SCAN single point with electric field gradients (8 atoms, 15×15×15 k-mesh): 52 s on 4 vCPUs (Intel Xeon).", "r²SCAN single point with electric field gradients on a coarser k-mesh as a check (8 atoms, 11×11×11 k-mesh): 14 s on 4 vCPUs (Intel Xeon).", "r²SCAN single point (8 atoms, 9×9×9 k-mesh): 11 s on 4 vCPUs (Intel Xeon).", "Together these used 5.1 vCPU-minutes."]}}